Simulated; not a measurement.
{"formula": "MnGe2F6", "space_group": "C2/c", "property": "orbital make-up of the electronic states", "method": {"name": "r²SCAN+U (U = 1.7 eV on Mn), with Löwdin's projections of the states", "program": "our DFT code", "known_error": "In our tests on eleven compounds of Cr to Ni, VASP's U, which acts on other orbitals than our DFT code's, gave the d states 1 to 9 points more of the valence edge, in one made the lowest empty state another band's, and moved the d states' centre up by up to 0.4 eV and the anion's p down by up to 0.6 in the five where those were compared, while another choice of orbitals often changes a share by 10 to 60% of itself."}, "notes": ["Our DFT code projects the states on free atoms' orbitals, made orthogonal by Löwdin's method, and our own script averages over energy, so counts and shares are approximate.", "A shell's centre is the mean energy of the middle 80% of its filled states, over all its element's atoms, and its marks are the means around their 10% and 90% points. Its count includes its share of the bonds, so a formally empty shell has one too.", "What a shell has below the lowest energy that is counted, as in the 2s bands of N, O and F, is left out, so its count can be short.", "Energies are from the valence-band top, and states are counted down to −12 eV, or −17 for Ge 4s. A shell may have gaps between its marks, so its centre is a mean and needn't be a level. Weight in a distant band can pull a mark far out, and the centre too.", "The U lowers the filled states of the shell that it acts on and raises the empty ones, so these figures depend on its size.", "The shares of the highest filled and the lowest empty state are means over any states that are degenerate with them. Those within 0.3 eV can differ, since a flatter band nearby can outweigh that state.", "The rest of the states lies in shells that aren't named, such as most elements' outer s, or in no orbital, as between the atoms. Most metals' empty p shells aren't projected on, so their neighbours' counts and shares take in part of that weight.", "The remaining notes are on the crystal's structure and ground state.", "In our tests on five chlorides and bromides, the gap in r²SCAN with a U was up to 1.5 eV too narrow. We have tested no fluoride, whose gap may be several eV too narrow.", "r²SCAN+U can choose the wrong magnetic order, or give one to a crystal that really has none."], "caution": "The crystal's structure or ground state is in some doubt; see the notes after the results.", "values": {"filled_shells": {"Mn 3d": {"electrons_per_atom": 5.1, "centre_eV": -1.99, "lower_mark_eV": -5.0, "upper_mark_eV": -0.4}, "Ge 4s": {"electrons_per_atom": 1.7, "centre_eV": -4.13, "lower_mark_eV": -8.2, "upper_mark_eV": -0.6}, "Ge 4p": {"electrons_per_atom": 1.0, "centre_eV": -3.78, "lower_mark_eV": -5.8, "upper_mark_eV": -0.6}, "F 2p": {"electrons_per_atom": 5.6, "centre_eV": -4.34, "lower_mark_eV": -6.4, "upper_mark_eV": -2.6}}, "shares_within_0.3_eV_of_the_valence_band_top_percent": {"Mn 3d": 41, "F 2p": 33, "Ge 4s": 16, "Ge 4p": 8, "the rest": 1}, "shares_within_0.3_eV_of_the_conduction_band_bottom_percent": {"Ge 4p": 64, "F 2p": 10, "Mn 3d": 3, "Ge 4s": 3, "the rest": 20}, "shares_of_the_highest_filled_state_percent": {"Mn 3d": 43, "F 2p": 35, "Ge 4s": 16, "Ge 4p": 5, "the rest": 1}, "shares_of_the_lowest_empty_state_percent": {"Ge 4p": 59, "F 2p": 11, "the rest": 29}, "other_spins_edge_below_the_valence_band_top_eV": 0.58, "other_spins_edge_above_the_conduction_band_bottom_eV": 0.19, "top_and_bottom_have_opposite_spins": false}, "structure": {"cell": {"a": 9.235, "b": 10.943, "c": 5.589, "beta": 107.5}, "sites": [["Mn", "4e", 0, 0.0833, 0.25], ["Ge", "8f", 0.1529, 0.3759, 0.138], ["F", "8f", 0.1189, 0.3574, 0.4438], ["F", "8f", 0.1249, 0.0662, 0.6338], ["F", "8f", 0.1455, 0.2032, 0.1234]], "relaxed_in": "r²SCAN+U (U = 1.7 eV on Mn)", "starting_structure": "a calculated one from the Alexandria database"}, "ground_state": {"method": "r²SCAN+U", "program": "our DFT code", "energy_above_hull_meV_per_atom": 120, "magnetic_order": "ferromagnetic", "kind_of_order_is_decided_in_this_method": false}, "notes_on_the_results": {"notes": ["The remaining notes are on the crystal's structure and ground state.", "Another structure of this formula, one built by analogy with a form of MnGe₂O₆, in space group P2_1/c, lies 70 meV per atom below the crystal.", "The magnetic order is undecided, since the lowest states are too close to rank with confidence.", "The gap depends on the order: in r²SCAN+U and on the same k-points, another state, with opposed spins and no net moment, has a gap that is 0.18 eV wider."]}, "run_times": {"this_property": ["Our DFT code, r²SCAN+U single point with density of states (18 atoms, 80 k-points, 704-point k-mesh for the density of states, spin-polarised): 73 s on 16 vCPUs (AMD EPYC)."]}}